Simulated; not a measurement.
{"formula": "K2AgFeF6", "space_group": "R-3", "property": "magnetic ground state among collinear orders", "method": {"name": "r²SCAN+U (U = 2.5 eV on Fe)", "program": "dft", "known_error": "On oxides and halides with a U in our tests, it told rightly whether a magnet has a net moment or is an antiferromagnet in 158 of 184, missed measured ordered moments by 0.3 μB on average, and gave an order to 10 of 11 that really have none. Its competing phases and elements may have used any of our builds. Put on one zero, their energies agreed within 0.13 meV per atom in nine of ten, but about one magnetic run in fifty ended in another state."}, "notes": ["The moments are spins alone, and a site's is that within a sphere whose radius is about 0.4 of its atom's shortest bond.", "In our tests on five chlorides and bromides, the gap in r²SCAN with a U was up to 1.5 eV too narrow. We have tested no fluoride, whose gap may be several eV too narrow."], "caution": "Some of these results are doubtful; see the notes after them.", "structure": {"cell": {"a": 6.124, "c": 14.259}, "sites": [["K", "6c", 0, 0, 0.2525], ["Ag", "3a", 0, 0, 0], ["Fe", "3b", 0, 0, 0.5], ["F", "18f", 0.0435, 0.455, 0.2449]], "relaxed_in": "r²SCAN+U (U = 2.5 eV on Fe)", "starting_structure": "a calculated one from the Open Quantum Materials Database"}, "values": {"magnetic_order": "antiferromagnetic", "kind_of_order_is_decided_in_this_method": true, "net_moment_μB_per_formula_unit": 0.0, "site_moments_μB": {"Fe": [4.07, -4.07], "F": [0.09, -0.09]}, "list_of_orders": [{"order": "the ground state's order (spins opposed in 2/3 of the Fe–Fe pairs at 5.92 Å)", "energy_meV_per_magnetic_atom": -5.2}, {"order": "spins opposed in all of the Fe–Fe pairs at 5.92 Å", "energy_meV_per_magnetic_atom": -4.5}, {"order": "spins opposed in 1/3 of the Fe–Fe pairs at 5.92 Å", "energy_meV_per_magnetic_atom": -3.7}, {"order": "parallel spins", "energy_meV_per_magnetic_atom": 0}]}, "ground_state": {"method": "r²SCAN+U", "program": "dft", "energy_above_hull_meV_per_atom": 6}, "notes_on_the_results": {"notes": ["By their coarse meshes of k-points, the list's energies can be several meV off.", "Spins are opposed in 2/3 of the Fe–Fe pairs at 5.92 Å and in 2/3 at 6.12 Å. The spins form alternating (012) layers, 4.3 Å apart.", "This is the lowest state found from five collinear starts. The list's distances and energies, per Fe, are from rougher runs with fewer k-points, on the structure relaxed from parallel spins. With the full k-points, and relaxed only where that promised a gain, this state lies 5.2 meV per Fe below parallel spins. Relaxing this order promised next to no gain, so its structure is the one to which the parallel start relaxed. The list leaves out the state without moments, which lies at +3274."]}}